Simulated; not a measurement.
{"formula": "CaLaRu2Sn2", "space_group": "P4mm", "property": "Bader charges", "method": {"name": "r²SCAN, with Bader's analysis of the density", "program": "our DFT code", "known_error": "In our tests on over 100 crystals, our DFT code's and VASP's mean charges of an element differed by 0.01 e in the median, and by about 0.3 e at most, in perchlorates, where our DFT code's match a calculation with all the electrons."}, "notes": ["Sites are numbered by element in the order of the structure's list, and are given only where an element's atoms differ by 0.05 e or more.", "A Bader charge is not an oxidation state: in a salt it's usually smaller, and in an alloy it also counts how the atoms share the space.", "Our own script averages the atoms' charges, and gives any maximum of the density on a bond between two like atoms of a non-metal or metalloid to those atoms.", "Electrons between the atoms, as in an electride, count as an atom's unless the density has a maximum there.", "The values leave out spin–orbit coupling."], "values": {"mean_charges_e": {"Ca": 1.37, "La": 1.4, "Ru": -0.88, "Sn": -0.5}, "charges_of_unlike_sites_e": {"Sn1": -0.47, "Sn2": -0.53}, "mean_basin_volumes_Å3": {"Ca": 15.4, "La": 25.3, "Ru": 21.6, "Sn": 31.7}}, "structure": {"cell": {"a": 4.591, "c": 6.981}, "sites": [["Ca", "1a", 0, 0, 0], ["La", "1b", 0.5, 0.5, 0.4089], ["Ru", "2c", 0.5, 0, 0.7049], ["Sn", "1a", 0, 0, 0.5063], ["Sn", "1b", 0.5, 0.5, 0.9047]], "relaxed_in": "r²SCAN", "starting_structure": "a calculated one from the Open Quantum Materials Database"}, "ground_state": {"method": "r²SCAN", "program": "our DFT code", "energy_above_hull_meV_per_atom": 47, "magnetic_order": "none"}, "run_times": {"this_property": ["Our DFT code, r²SCAN single point with Bader charges (6 atoms, 640 k-points): 31 s on 4 vCPUs (AMD EPYC)."]}}